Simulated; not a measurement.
{"formula": "SbO2F", "space_group": "Cc", "property": "orbital make-up of the electronic states", "method": {"name": "r²SCAN, with Löwdin's projections of the states", "program": "our DFT code", "known_error": "In our tests on 61 crystals, our DFT code and VASP agreed within 0.05 eV on a centre and 1 point on a share nine times in ten, but another choice of orbitals often changes a share by 10 to 60% of itself, and typically moves a centre by 0.1 eV, or by 0.3 for an early metal's d and 0.7 for a metal's p."}, "notes": ["Our DFT code projects the states on free atoms' orbitals, made orthogonal by Löwdin's method, and our own script averages over energy, so counts and shares are approximate.", "A shell's centre is the mean energy of the middle 80% of its filled states, over all its element's atoms, and its marks are the means around their 10% and 90% points. Its count includes its share of the bonds, so a formally empty shell has one too.", "What a shell has below the lowest energy that is counted, as in the 2s bands of N, O and F, is left out, so its count can be short.", "Energies are from the valence-band top, and states are counted down to −12 eV, or −17 for Sb 5s. A shell may have gaps between its marks, so its centre is a mean and needn't be a level. Weight in a distant band can pull a mark far out, and the centre too.", "The shares of the highest filled and the lowest empty state are means over any states that are degenerate with them. Those within 0.3 eV can differ, since a flatter band nearby can outweigh that state.", "The rest of the states lies in shells that aren't named, such as most elements' outer s, or in no orbital, as between the atoms.", "These states are calculated without spin–orbit coupling, which would split Sb 5p.", "The remaining notes are on the crystal's structure and ground state.", "The gap in r²SCAN is typically 20 to 30% too narrow, by our tests."], "caution": "The crystal's structure or ground state is in some doubt; see the notes after the results.", "values": {"filled_shells": {"Sb 5s": {"electrons_per_atom": 0.7, "centre_eV": -8.2, "lower_mark_eV": -9.9, "upper_mark_eV": -4.0}, "Sb 5p": {"electrons_per_atom": 1.0, "centre_eV": -4.75, "lower_mark_eV": -7.4, "upper_mark_eV": -1.7}, "O 2p": {"electrons_per_atom": 5.0, "centre_eV": -1.79, "lower_mark_eV": -6.0, "upper_mark_eV": -0.2}, "F 2p": {"electrons_per_atom": 5.6, "centre_eV": -4.0, "lower_mark_eV": -6.7, "upper_mark_eV": -2.2}}, "shares_within_0.3_eV_of_the_valence_band_top_percent": {"O 2p": 96, "F 2p": 2, "Sb 5p": 1, "the rest": 2}, "shares_within_0.3_eV_of_the_conduction_band_bottom_percent": {"Sb 5s": 43, "O 2p": 36, "F 2p": 5, "Sb 5p": 5, "the rest": 12}, "shares_of_the_highest_filled_state_percent": {"O 2p": 94, "F 2p": 3, "Sb 5p": 1, "the rest": 2}, "shares_of_the_lowest_empty_state_percent": {"Sb 5s": 44, "O 2p": 36, "F 2p": 4, "Sb 5p": 4, "the rest": 12}}, "structure": {"cell": {"a": 8.618, "b": 5.17, "c": 5.468, "beta": 124.58}, "sites": [["Sb", "4a", 0, 0.2185, 0], ["O", "4a", 0.0665, 0.0781, 0.7489], ["O", "4a", 0.2403, 0.3804, 0.2622], ["F", "4a", 0.4315, 0.0559, 0.7495]], "relaxed_in": "r²SCAN", "starting_structure": "a calculated one from the Materials Project"}, "ground_state": {"method": "r²SCAN", "program": "our DFT code", "energy_above_hull_meV_per_atom": 24, "magnetic_order": "none"}, "notes_on_the_results": {"notes": ["The remaining notes are on the crystal's structure and ground state.", "The crystal lies 24 meV per atom above another structure of this formula, one from our own calculations in space group P2_1/c, whose strongest bonds, judged by their lengths, form layers."]}, "run_times": {"this_property": ["Our DFT code, r²SCAN single point with density of states (8 atoms, 7×7×7 k-mesh, 15×15×15 k-mesh for the density of states): 28 s on 16 vCPUs (AMD EPYC)."]}}